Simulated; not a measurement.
{"formula": "La4Rh2Pd5", "space_group": "P2/m", "property": "electric field gradients and quadrupole couplings", "method": {"name": "r²SCAN", "program": "our DFT code", "known_error": "In our tests on 74 crystals, 83 quadrupole couplings of various elements lay typically 10% from the measured ones, and within 25% four times in five, though small ones can be far off."}, "notes": ["The gradients are for atoms at rest. Vzz is the tensor's principal value of largest size. A coupling is the size of eQVzz/h, for the isotope's tabulated quadrupole moment Q (Stone, IAEA, INDC(NDS)-0833, 2021). A site's number counts its element's sites in the structure's order."], "caution": "Some of these results are doubtful; see the notes after them.", "values": {"sites": {"La1": {"Vzz_1e21_V_per_m2": -8.53, "asymmetry": 0.42, "Vzz_axis": "along b", "isotope": "139La", "quadrupole_coupling_size_MHz": 42.5, "highest_NQR_line_MHz": 8.94}, "La2": {"Vzz_1e21_V_per_m2": 4.67, "asymmetry": 0.86, "Vzz_axis": "at 45° to its shortest bond (to Rh)", "isotope": "139La", "quadrupole_coupling_size_MHz": 23.3, "highest_NQR_line_MHz": 4.59}, "Rh": {"Vzz_1e21_V_per_m2": 11.1, "asymmetry": 0.53}, "Pd1": {"Vzz_1e21_V_per_m2": -22.4, "asymmetry": 0.4, "isotope": "105Pd", "quadrupole_coupling_size_MHz": 358, "highest_NQR_line_MHz": 104}, "Pd2": {"Vzz_1e21_V_per_m2": -15.6, "asymmetry": 0.84, "isotope": "105Pd", "quadrupole_coupling_size_MHz": 249, "highest_NQR_line_MHz": 67.6}, "Pd3": {"Vzz_1e21_V_per_m2": -16.3, "asymmetry": 0.75, "isotope": "105Pd", "quadrupole_coupling_size_MHz": 260, "highest_NQR_line_MHz": 71.7}}}, "structure": {"cell": {"a": 7.19, "b": 4.016, "c": 8.383, "beta": 95.42}, "sites": [["La", "2m", 0.2603, 0, 0.6003], ["La", "2m", 0.2668, 0, 0.1301], ["Rh", "2n", 0.4051, 0.5, 0.3533], ["Pd", "1b", 0, 0.5, 0], ["Pd", "2n", 0.017, 0.5, 0.3281], ["Pd", "2n", 0.3412, 0.5, 0.8736]], "relaxed_in": "r²SCAN", "starting_structure": "a calculated one from the Alexandria database"}, "ground_state": {"method": "r²SCAN", "program": "our DFT code", "energy_above_hull_meV_per_atom": 42, "magnetic_order": "none"}, "notes_on_the_results": {"notes": ["The gradient at Pd1, Pd2 and Pd3 is what is left of large parts that cancel. In our repeats of gradients over 0.3 × 10²¹ V/m² that passed our other checks, our DFT code's and VASP's sizes differed by over a quarter at 3 of 36 sites of Pd and 12 of 55 of Pt.", "At Rh, Pd1, Pd2 and Pd3, a coarser mesh of k-points may change the gradient by up to a quarter, or by 0.04 × 10²¹ V/m² where it is small.", "Where the asymmetry is near 1, Vzz's sign and axis say little."]}, "run_times": {"this_property": ["Our DFT code, r²SCAN single point with electric field gradients, 2 runs (11 atoms): 18 s (336 k-points) and 31 s (792 k-points) on 16 vCPUs."]}}